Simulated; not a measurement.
{"formula": "SnTaTe2", "space_group": "P-6m2", "property": "electric field gradients and quadrupole couplings", "method": {"name": "r²SCAN+rVV10", "program": "dft", "known_error": "In our tests on 74 crystals, 83 quadrupole couplings of various elements lay typically 10% from the measured ones, and within 25% four times in five, though small ones can be far off."}, "notes": ["The gradients are for atoms at rest. Vzz is the tensor's principal value of largest size. A coupling is the size of eQVzz/h, for the isotope's tabulated quadrupole moment Q (Stone, IAEA, INDC(NDS)-0833, 2021).", "Spin–orbit coupling is left out, which can move the gradients at and beside Sn, Ta and Te. In our tests it moved some heavy elements' by next to nothing, and Bi's in Bi₂Se₃ by over half."], "caution": "Some of these results are doubtful; see the notes after them.", "structure": {"cell": {"a": 3.616, "c": 9.907}, "sites": [["Sn", "1a", 0, 0, 0], ["Ta", "1d", "1/3", "2/3", 0.5], ["Te", "2g", 0, 0, 0.3168]], "relaxed_in": "r²SCAN+rVV10", "starting_structure": "a calculated one from the Alexandria database"}, "values": {"sites": {"Sn": {"Vzz_1e21_V_per_m2": 11.1, "asymmetry": 0.0}, "Ta": {"Vzz_1e21_V_per_m2": -14.1, "asymmetry": 0.0, "Vzz_axis": "along c", "isotope": "181Ta", "quadrupole_coupling_size_MHz": 1078, "highest_NQR_line_MHz": 231}, "Te": {"Vzz_1e21_V_per_m2": 4.07, "asymmetry": 0.0}}}, "ground_state": {"method": "r²SCAN+rVV10", "program": "dft", "energy_above_hull_meV_per_atom": 113, "magnetic_order": "none"}, "notes_on_the_results": {"notes": ["By Löwdin's projections, Ta's d orbitals hold 4.25 electrons, and dxy + dx²−y² − (dxz + dyz)/2 − dz² is −0.11, with z along the axis of Vzz. These counts move charge from anions to cations, so they compare only between sites with like neighbours, and to about 0.03 electron. A positive imbalance makes Vzz more positive, but uneven p orbitals, which aren't counted, often outweigh it.", "At Sn and Te, a coarser mesh of k-points may change the gradient by up to a quarter, or by 0.04 × 10²¹ V/m² where it is small."]}, "run_times": {"this_property": ["r²SCAN+rVV10 single point with electric field gradients, 2 runs (4 atoms): 7 s (4,761 k-points) and 13 s (11,532 k-points) on 16 vCPUs (AMD EPYC).", "r²SCAN+rVV10 single point (4 atoms, 2,268 k-points): 38 s on 4 vCPUs (Intel Xeon).", "Together these used 7.9 vCPU-minutes."]}}